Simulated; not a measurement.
{"formula": "PdAl3", "space_group": "P2_1/m", "property": "Bader charges", "method": {"name": "r²SCAN, with Bader's analysis of the density", "program": "our DFT code", "known_error": "In our tests on over 100 crystals, our DFT code's and VASP's mean charges of an element differed by 0.01 e in the median, and by about 0.3 e at most, in perchlorates, where our DFT code's match a calculation with all the electrons."}, "notes": ["Sites are numbered by element in the order of the structure's list, and are given only where an element's atoms differ by 0.05 e or more.", "A Bader charge is not an oxidation state: in a salt it's usually smaller, and in an alloy it also counts how the atoms share the space.", "Our own script averages the atoms' charges, and gives any maximum of the density on a bond between two like atoms of a non-metal or metalloid to those atoms.", "Electrons between the atoms, as in an electride, count as an atom's unless the density has a maximum there."], "caution": "The crystal's structure or ground state is in some doubt; see the notes after the results.", "structure": {"cell": {"a": 3.192, "b": 8.291, "c": 4.956, "beta": 107.72}, "sites": [["Pd", "2e", 0.2339, 0.25, 0.4764], ["Al", "2e", 0.9501, 0.25, 0.9174], ["Al", "4f", 0.3627, 0.5345, 0.7319]], "relaxed_in": "r²SCAN", "starting_structure": "a calculated one from the Alexandria database"}, "values": {"mean_charges_e": {"Pd": -3.27, "Al": 1.09}, "charges_of_unlike_sites_e": {"Al1": 1.23, "Al2": 1.02}, "mean_basin_volumes_Å3": {"Pd": 29.2, "Al": 11.1}}, "ground_state": {"method": "r²SCAN", "program": "our DFT code", "energy_above_hull_meV_per_atom": 46, "magnetic_order": "none"}, "notes_on_the_results": {"notes": ["The remaining notes are on the crystal's structure and ground state.", "Another structure of this formula, one built by analogy with a form of NiAl₃, in space group Pnma, lies 20 meV per atom below the crystal."]}, "run_times": {"this_property": ["Our DFT code, r²SCAN single point with Bader charges (8 atoms, 750 k-points): 14 s on 16 vCPUs (AMD EPYC)."]}}